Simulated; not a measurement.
{"reaction": "V(NEtMe)4 → V(NHMe)(NEtMe)3 + C2H4", "what": "Loss of an alkene from NEtMe in tetrakis(ethylmethylamido)vanadium, in the gas", "ligands": {"NEtMe": "ethylmethylamido", "NHMe": "methylamido"}, "about": "Each species is calculated as one uncharged molecule in vacuum, in its lowest form found, whatever its form in a real solid, liquid or vapour. Molecules are chosen to fill series, and some have never been made.", "series": ["Loss of an alkene from NEtMe in M(NEtMe)4, in the gas", "Loss of an alkene from X in VX4, in the gas"], "method": {"program": "The DFT code, in Gaussian basis sets, with all electrons and scalar relativity (X2C).", "structures": "Shapes, conformers and spins were searched with the learned potential OrbMol-v2. The lowest few of each spin were then relaxed in PBE0-D3(BJ), which also gave the harmonic vibrations. That used x2c-TZVPPall on C and H, and the energies' basis on other atoms.", "energies": "Single points on those structures, each with a search for lower electronic states, in x2c-TZVPPall (quadruple zeta from K on) with added diffuse functions, and with no counterpoise correction. Open shells are unrestricted, and so is a singlet where that lowers it. Each species has the spin that is lowest in ωB97M-V, which is the main method. ωB97M(2) is a double hybrid. Its second-order term can fail badly for a partly filled d shell, above all in the first row.", "thermal_terms": "An ideal gas at 1 bar, of rigid rotors with PBE0-D3(BJ)'s unscaled harmonic vibrations. The entropy of modes under about 100 cm⁻¹ is damped by Grimme's formula. Only one conformer counts, so entropies and free energies of floppy molecules are rough. All the methods share these terms, and the spin–orbit shift.", "charges_and_bond_orders": "Intrinsic charges and spin populations come from the DFT code's own form of intrinsic atomic orbitals, and bond orders are Wiberg–Mayer indices in similar orbitals.", "spin_orbit_coupling": "Only degenerate radicals' first-order lowering is counted, from their PBE0 orbitals, or for a free atom from the DFT code's built-in PBE atom."}, "check_against_measurements": "This kind of step is unchecked, as the check had no such case. On 16 measured enthalpies of reductive elimination (of H2, CH4, SiH4 or a halogen, mostly from groups 13 and 14), ωB97M-V is off by a mean of 11 kJ/mol (3.7%), and passes the marks that were set beforehand.", "check_of_the_search": "Of 139 random reactions that were searched again, with 2.5 times the effort and other random starts, 0 of 263 species and 2 of 32 saddles came out over 4 kJ/mol lower. The largest fall in a barrier was 41 kJ/mol (13%). The reaction enthalpies moved by a mean of 0.1 kJ/mol (0.04%). That leaves out 1 whose repeat hadn't ended.", "products_less_reactants": {"enthalpy_at_298_K_kJ_per_mol": {"ωB97M-V": 85.3, "PBE0-D3(BJ)": 99.1, "r²SCAN-D4": 90.7, "ωB97M(2)": 89.9}, "agreement": "The 4 values agree on its sign. They span 14 kJ/mol, or 16% of ωB97M-V's.", "its_parts_kJ_per_mol": {"ωB97M-V electronic energy": 96.0, "spin–orbit shift": 0.0, "PBE0-D3(BJ) zero-point energy": -14.1, "heating to 298 K": 3.4}, "PBE0-D3(BJ)_entropy_at_298_K_J_per_mol_K": 172, "ωB97M-V_Gibbs_energy_at_1_bar_kJ_per_mol": {"298 K": 34, "500 K": -2, "700 K": -38}, "D3(BJ)_dispersion's_part_of_PBE0's_value_kJ_per_mol": 17.6}, "barrier": {"path": "One step, in the reactant's spin, in which a hydrogen moves from the alkyl group's second carbon to the ligand's donor atom, whose bond to that group breaks. No other mechanism was searched, and one may be faster.", "search": "It's the lowest found in 48 tries with the learned potential OrbMol-v2, refined in PBE0-D3(BJ). Only the potential's own saddle, which lies close by, was followed downhill to both sides.", "check_against_measurements": "This kind of step is unchecked, as the check had no such case. A check on 9 measured activation energies (of β-hydride elimination from alkyls of B, Al and Ga, and of the decay of SiH4, Si2H6 and GeH4) missed its marks, as only 5 gave a saddle in PBE0. With ωB97M-V added for such saddles, 9 of the same cases give one, and ωB97M-V is off by a mean of 10 kJ/mol (6.3%), and most on Si2H6, whose saddle lies under its products. Its changes between like molecules are 83% off, and too few are clear for a verdict.", "from_the_separate_reactants_to_the_saddle_without_tunnelling": {"enthalpy_at_298_K_kJ_per_mol": {"ωB97M-V": 272.6, "PBE0-D3(BJ)": 262.8, "r²SCAN-D4": 253.5, "ωB97M(2)": 270.3}, "agreement": "The 4 values agree on its sign. They span 19 kJ/mol, or 7% of ωB97M-V's.", "its_parts_kJ_per_mol": {"ωB97M-V electronic energy": 287.2, "spin–orbit shift": 0.0, "PBE0-D3(BJ) zero-point energy": -14.1, "heating to 298 K": -0.5}, "PBE0-D3(BJ)_entropy_at_298_K_J_per_mol_K": -5, "ωB97M-V_Gibbs_energy_at_1_bar_kJ_per_mol": {"298 K": 274, "500 K": 275, "700 K": 275}, "D3(BJ)_dispersion's_part_of_PBE0's_value_kJ_per_mol": -3.6}, "saddle_in_PBE0-D3(BJ)": {"imaginary_wavenumber_cm⁻¹": 668, "breaking": [{"bond": "C–H", "length_Å": 1.763, "order": 0.26}, {"bond": "N–C", "length_Å": 1.534, "order": 0.88}], "forming": [{"bond": "N–H", "length_Å": 1.126, "order": 0.61}], "moving_hydrogen's_intrinsic_charge_e": 0.26, "centre's_intrinsic_charge_e": 1.27, "atoms_Å": "V 0.000 0.000 0.000; C -0.465 -1.287 -3.712; C 0.446 -0.358 -2.977; N 0.530 -1.033 -1.602; C 1.720 -1.876 -1.483; H -0.280 -1.701 -2.009; H 0.014 -1.895 -4.478; H -1.381 -0.834 -4.088; H 1.468 -0.255 -3.356; H 0.045 0.647 -2.824; H 1.760 -2.566 -2.332; H 2.621 -1.263 -1.478; H 1.683 -2.455 -0.559; C -1.454 -0.454 3.445; C -0.171 -0.933 2.778; N -0.297 -1.212 1.365; C -1.070 -2.398 1.072; H -1.807 0.466 2.975; H -2.250 -1.196 3.375; H -1.281 -0.253 4.504; H 0.601 -0.172 2.913; H 0.191 -1.837 3.290; H -0.587 -3.290 1.490; H -1.154 -2.553 -0.007; H -2.090 -2.353 1.473; C 2.855 1.595 2.366; C 2.553 0.721 1.157; N 1.384 1.132 0.409; C 1.517 2.417 -0.240; H 3.106 2.616 2.074; H 3.705 1.192 2.920; H 1.996 1.639 3.039; H 3.429 0.714 0.492; H 2.404 -0.312 1.484; H 0.656 2.605 -0.882; H 1.581 3.238 0.483; H 2.419 2.452 -0.865; C -3.039 1.139 -2.335; C -2.561 0.317 -1.149; N -1.526 0.964 -0.368; C -1.971 2.108 0.385; H -3.784 0.578 -2.902; H -3.496 2.078 -2.018; H -2.208 1.366 -3.004; H -2.175 -0.634 -1.540; H -3.417 0.072 -0.501; H -1.173 2.464 1.040; H -2.842 1.865 1.011; H -2.257 2.942 -0.267"}}, "rates": {"method": "Transition-state theory for this one path, with no tunnelling or recrossing. It's capped where the step or its reverse would outrun the collisions of hard spheres 5 Å across. It's the forward rate alone, in the high-pressure limit, so a small molecule at a reactor's pressure can be far slower, and a surface far faster. The rates aren't checked against measurements, and an error of 10 kJ/mol changes one 8-fold at 300 °C. The methods share their entropies, whose error can be tenfold too, and isn't in the spread.", "200 °C": {"log10_of_the_rate_per_s": {"ωB97M-V": -17.3, "PBE0-D3(BJ)": -16.2, "r²SCAN-D4": -15.2, "ωB97M(2)": -17.1}, "spread_across_methods_in_powers_of_ten": 2.1, "in_ωB97M-V": {"set_by": "the saddle", "ΔH_kJ_per_mol": 273, "log10_of_the_prefactor_of_exp(−ΔH/RT)_per_s": 12.8}}, "300 °C": {"log10_of_the_rate_per_s": {"ωB97M-V": -12.0, "PBE0-D3(BJ)": -11.1, "r²SCAN-D4": -10.2, "ωB97M(2)": -11.8}, "spread_across_methods_in_powers_of_ten": 1.7, "in_ωB97M-V": {"set_by": "the saddle", "ΔH_kJ_per_mol": 273, "log10_of_the_prefactor_of_exp(−ΔH/RT)_per_s": 12.9}}, "400 °C": {"log10_of_the_rate_per_s": {"ωB97M-V": -8.2, "PBE0-D3(BJ)": -7.4, "r²SCAN-D4": -6.7, "ωB97M(2)": -8.0}, "spread_across_methods_in_powers_of_ten": 1.5, "in_ωB97M-V": {"set_by": "the saddle", "ΔH_kJ_per_mol": 273, "log10_of_the_prefactor_of_exp(−ΔH/RT)_per_s": 13.0}}}, "species": [{"species": "V(NEtMe)4", "name": "tetrakis(ethylmethylamido)vanadium", "formula": "C12H32N4V", "spin": "doublet", "⟨S²⟩_in_ωB97M-V": 0.765, "starts_relaxed": {"by the learned potential": 68, "by DFT, until clearly higher": 2}, "in_PBE0-D3(BJ)": {"bonds_to_the_centre": [{"ligand": "NEtMe", "count": 4, "distances_Å": {"V–N": 1.86}, "bond_order": 0.93, "relaxed_force_constant_N_per_m": 319, "ligand's_intrinsic_charge_e": -0.32}], "angles_degrees": {"N–V–N": [109, 110]}, "centre's_charge_e": {"intrinsic": 1.28, "Bader": 1.95}, "centre's_intrinsic_spin_population": 1.17, "dipole_moment_D": 0.12, "highest_filled_level_eV": -5.67, "orbital_gap_eV": 4.99, "zero_point_energy_kJ_per_mol": 1158.8, "entropy_at_298_K_J_per_mol_K": 706, "strongest_harmonic_infrared_bands_[cm⁻¹,km/mol]": [[906, 159], [1020, 376], [1214, 150], [2965, 299], [2975, 363]], "atoms_Å": "V 0.000 0.000 0.000; C -0.388 -1.265 -3.826; C 0.358 -0.359 -2.857; N 0.512 -0.921 -1.532; C 1.471 -1.997 -1.469; H -1.387 -1.492 -3.449; H 0.137 -2.209 -3.981; H -0.492 -0.781 -4.800; H 1.347 -0.117 -3.278; H -0.180 0.588 -2.768; H 1.138 -2.884 -2.023; H 2.444 -1.698 -1.885; H 1.630 -2.302 -0.433; C -1.643 -0.590 3.354; C -0.263 -0.845 2.763; N -0.263 -1.230 1.369; C -0.847 -2.527 1.127; H -2.158 0.193 2.793; H -2.266 -1.485 3.336; H -1.559 -0.268 4.395; H 0.337 0.063 2.866; H 0.245 -1.624 3.353; H -0.329 -3.303 1.710; H -0.762 -2.789 0.072; H -1.911 -2.577 1.392; C 2.852 1.676 2.407; C 2.514 0.783 1.221; N 1.333 1.196 0.494; C 1.498 2.441 -0.217; H 3.090 2.693 2.092; H 3.718 1.284 2.944; H 2.012 1.727 3.103; H 3.381 0.748 0.542; H 2.357 -0.239 1.577; H 0.633 2.628 -0.856; H 1.593 3.298 0.461; H 2.392 2.427 -0.857; C -3.193 1.159 -2.201; C -2.668 0.336 -1.033; N -1.565 0.952 -0.326; C -1.947 2.109 0.444; H -4.002 0.629 -2.707; H -3.584 2.122 -1.871; H -2.401 1.347 -2.928; H -2.337 -0.638 -1.404; H -3.495 0.137 -0.333; H -1.113 2.443 1.063; H -2.796 1.892 1.111; H -2.242 2.953 -0.192"}}, {"species": "V(NHMe)(NEtMe)3", "name": "tris(ethylmethylamido)(methylamido)vanadium", "formula": "C10H28N4V", "spin": "doublet", "⟨S²⟩_in_ωB97M-V": 0.765, "starts_relaxed": {"by the learned potential": 48, "by DFT, until clearly higher": 2}, "in_PBE0-D3(BJ)": {"bonds_to_the_centre": [{"ligand": "NHMe", "count": 1, "distances_Å": {"V–N": 1.855}, "bond_order": 0.97, "relaxed_force_constant_N_per_m": 317, "ligand's_intrinsic_charge_e": -0.33}, {"ligand": "NEtMe", "count": 3, "distances_Å": {"V–N": 1.86}, "bond_order": 0.93, "relaxed_force_constant_N_per_m": 319, "ligand's_intrinsic_charge_e": -0.33}], "angles_degrees": {"N–V–N": [107, 108, 109, 110, 111, 112]}, "centre's_charge_e": {"intrinsic": 1.29, "Bader": 1.95}, "centre's_intrinsic_spin_population": 1.17, "dipole_moment_D": 0.21, "highest_filled_level_eV": -5.7, "orbital_gap_eV": 5.03, "zero_point_energy_kJ_per_mol": 1010.5, "entropy_at_298_K_J_per_mol_K": 659, "strongest_harmonic_infrared_bands_[cm⁻¹,km/mol]": [[907, 145], [1021, 246], [2966, 262], [2978, 310], [3125, 147]], "atoms_Å": "V 0.000 0.000 0.000; C -1.694 -0.868 2.256; N -1.485 -0.012 1.113; H -1.041 -1.742 2.186; H -1.474 -0.373 3.209; H -2.725 -1.239 2.306; H -2.065 0.818 1.153; C 2.408 -3.231 -0.379; C 1.665 -2.093 -1.064; N 0.397 -1.761 -0.450; C -0.618 -2.766 -0.642; H 3.366 -3.412 -0.870; H 1.839 -4.162 -0.413; H 2.601 -2.993 0.669; H 2.297 -1.200 -1.054; H 1.510 -2.351 -2.124; H -1.579 -2.406 -0.274; H -0.386 -3.695 -0.107; H -0.738 -3.025 -1.705; C 3.800 0.131 1.384; C 2.321 0.050 1.735; N 1.464 0.788 0.831; C 1.553 2.218 0.992; H 3.978 -0.253 0.378; H 4.168 1.158 1.423; H 4.392 -0.459 2.085; H 2.175 0.410 2.766; H 2.009 -0.997 1.727; H 0.818 2.717 0.357; H 2.541 2.606 0.714; H 1.361 2.522 2.031; C -1.844 -0.039 -3.289; C -1.749 0.931 -2.118; N -0.443 1.002 -1.498; C 0.561 1.616 -2.333; H -2.860 -0.059 -3.687; H -1.175 0.241 -4.104; H -1.581 -1.049 -2.967; H -2.475 0.637 -1.356; H -2.038 1.938 -2.459; H 1.506 1.692 -1.793; H 0.755 1.054 -3.255; H 0.257 2.631 -2.626"}}, {"species": "C2H4", "name": "ethylene", "formula": "C2H4", "smiles": "C=C", "spin": "singlet"}], "run_times": ["search over shapes, conformers and spins, with the learned potential OrbMol-v2, 3 runs (6 to 49 atoms): 14 to 1,105 s each on 4 vCPUs (AMD EPYC).", "PBE0-D3(BJ) relaxations and vibrations, in the DFT code (49 atoms): 1,349 s on 32 vCPUs (AMD EPYC).", "single points in four functionals, with PBE0's charges and bond orders, in the DFT code, 2 runs (49 atoms): 513 to 541 s each on 32 vCPUs (AMD EPYC).", "PBE0-D3(BJ) relaxations and vibrations, in the DFT code (43 atoms): 1,789 s on 16 vCPUs (AMD EPYC).", "single points in four functionals, with PBE0's charges and bond orders, in the DFT code (43 atoms): 599 s on 16 vCPUs (AMD EPYC).", "PBE0-D3(BJ) relaxations and vibrations, in the DFT code (6 atoms): 10 s on 4 vCPUs (AMD EPYC).", "single points in four functionals, with PBE0's charges and bond orders, in the DFT code (6 atoms): 17 s on 4 vCPUs (AMD EPYC).", "search for the saddle point, with the learned potential OrbMol-v2 (49 atoms): 3,972 s on 4 vCPUs (AMD EPYC).", "PBE0-D3(BJ) saddle search and vibrations, in the DFT code (49 atoms): 881 s on 32 vCPUs (AMD EPYC)."]}